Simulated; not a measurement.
{"series": "Loss of hmds from P(hmds)Z2 as a radical, in the gas", "what_changes": "the ligand Z, which stays", "about": "These values are gathered from the members' own records, and the series may have further members that aren't given here. A pair of members is compared in the methods that have both. The methods disagree on it if two put it in opposite orders, each by more than any stated margin, and it's otherwise too close to tell if one is within that margin. Signs are counted likewise. A percentage is null where the mean size is within the margin. Agreement between methods doesn't show that they're right.", "quantities": [{"quantity": "the reaction's enthalpy at 298 K, in kJ/mol", "methods_and_checks": ["Single points, in Gaussian bases, on PBE0-D3(BJ) structures, with shared vibrational and spin–orbit terms. CCSD(T) is in a triple-zeta basis, with MP2's correction to quadruple zeta. A member may never have been made. The check that follows covers only the members that are marked as within it. On 36 measured main-group bond enthalpies (nearly all to H, halogens or alkyls, and none of them to Ga or In), ωB97M-V is off by a mean of 10 kJ/mol (3.1%), and passes the marks that were set beforehand."], "members": [{"member": "PH2(hmds) (Z = H)", "ωB97M-V": 340.0, "PBE0-D3(BJ)": 324.9, "r²SCAN-D4": 302.7, "ωB97M(2)": 342.4, "CCSD(T)": 334.1}, {"member": "PMe2(hmds) (Z = Me)", "ωB97M-V": 345.7, "PBE0-D3(BJ)": 328.7, "r²SCAN-D4": 306.2, "ωB97M(2)": 348.8, "CCSD(T)": 342.7}, {"member": "PCl2(hmds) (Z = Cl)", "ωB97M-V": 363.7, "PBE0-D3(BJ)": 347.2, "r²SCAN-D4": 326.9, "ωB97M(2)": 367.9, "CCSD(T)": 360.3}], "agreement": {"margin": 4.0, "all methods": {"on_each_member's_sign": {"agree": 3, "disagree": 0}, "on_each_pair's_order": {"agree": 2, "disagree": 0, "too_close_to_tell": 1}}, "PBE0-D3(BJ) against ωB97M-V": {"on_each_member's_sign": {"agree": 3, "disagree": 0}, "on_each_pair's_order": {"agree": 2, "disagree": 0, "too_close_to_tell": 1}, "mean_difference": -16.2, "mean_absolute_difference_as_percent_of_the_mean_size": 4.6, "mean_absolute_difference_in_changes_between_members_as_percent_of_their_mean_size": 8.0}, "r²SCAN-D4 against ωB97M-V": {"on_each_member's_sign": {"agree": 3, "disagree": 0}, "on_each_pair's_order": {"agree": 2, "disagree": 0, "too_close_to_tell": 1}, "mean_difference": -37.9, "mean_absolute_difference_as_percent_of_the_mean_size": 10.8, "mean_absolute_difference_in_changes_between_members_as_percent_of_their_mean_size": 11.4}, "ωB97M(2) against ωB97M-V": {"on_each_member's_sign": {"agree": 3, "disagree": 0}, "on_each_pair's_order": {"agree": 3, "disagree": 0}, "mean_difference": 3.23, "mean_absolute_difference_as_percent_of_the_mean_size": 0.9, "mean_absolute_difference_in_changes_between_members_as_percent_of_their_mean_size": 7.6}, "CCSD(T) against ωB97M-V": {"on_each_member's_sign": {"agree": 3, "disagree": 0}, "on_each_pair's_order": {"agree": 3, "disagree": 0}, "mean_difference": -4.1, "mean_absolute_difference_as_percent_of_the_mean_size": 1.2, "mean_absolute_difference_in_changes_between_members_as_percent_of_their_mean_size": 12.2}}}, {"quantity": "the length of the bond that breaks, in Å", "methods_and_checks": ["Relaxed in PBE0-D3(BJ), in the DFT code. On 33 measured gas-phase bond lengths, PBE0-D3(BJ) is off by a mean of 0.009 Å (0.5%), and passes the marks that were set beforehand."], "members": [{"member": "PH2(hmds) (Z = H)", "PBE0-D3(BJ)": 1.715}, {"member": "PMe2(hmds) (Z = Me)", "PBE0-D3(BJ)": 1.724}, {"member": "PCl2(hmds) (Z = Cl)", "PBE0-D3(BJ)": 1.66}]}]}